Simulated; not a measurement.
{"material": "amorphous Ta₀.₉Zr₀.₁O₂.₄₅ on GaN", "family": "amorphous insulators on GaN and silicon carbide", "design": {"channel": "GaN", "host": "Ta", "guest": "Zr", "share": 0.1, "nitrogen": 0}, "what": "one periodic stack of amorphous Ta₀.₉Zr₀.₁O₂.₄₅ and GaN(0001), with two interfaces", "formula": "Ga120Ta26Zr3H18N120O80", "method": "Quenched from the melt with the learned potential PET-MAD, and partly relaxed in r²SCAN with the channel's inner planes held. The barriers use this stack's line-up, HSE06 edges for the channel, and dielectric-dependent PBE0 edges for the vibrating glass. The channel is two mirrored halves, whose backs are capped with hydrogen and face each other across a gap.", "check_against_measurements": {"summary": "Barriers for holes were compared with 18 photoemission values from three groups, mostly of simple oxides on GaN. A change of insulator within one group's values was 0.63 eV off, against 1.03 eV for predicting no change, but among the metal oxides alone it was hardly better than predicting no change. Barriers for electrons failed the same check (1.6 eV off, no better than no change), and oxynitrides, the interface's own dipole and the other properties are unchecked.", "properties": {"barrier for holes": {"bar": "missed, with an error in a change of 0.63 eV, where 0.5 was allowed and predicting no change gives 1.03", "least_change_taken_as_resolved": "0.65 eV"}}, "failed": {"barrier for electrons": "an error in a change of 1.63 eV, against a bar of 0.50 and 1.60 for predicting no change"}}, "known_limit": "Against 12 measured cases on GaN and SiC, ten of this method's conduction edges were within about 0.8 eV, as often high as low. MgO's was about 3 eV too low, and that of an oxide of Al and Ti 1.5 eV too high. So a change in the barrier for electrons between insulators was no better than predicting none.", "caveats": ["By our own rule, a cell is partly crystallised if its cations' strongest Bragg peak is over half a perfect crystal's. Glassy ones have 0.15 to 0.4 of it, and some lie between.", "The hybrid's gaps of these glasses can miss those of real films by about 2 eV either way. Silica's is 9.9 eV against a measured 8.9 (Afanas'ev and Stesmans, 2000), and MgO's barriers on GaN are 2.3 eV for holes and 0.1 for electrons, against a measured 1.2 and 2.8 (Supardan and colleagues, 2019)."], "against_photoemission": "This very pair wasn't compared. In the check's Ta₂O₅ on GaN, the insulator's conduction edge over the channel's valence edge is 0.78 eV above one group's measured value, and the barrier for holes is 0.44 eV above one group's measured value. This design may miss by another amount.", "quench_ps": 13.8, "partly_crystallised": false, "strongest_bragg_peak_of_the_cations": 0.233, "barriers_ev": {"electrons": 1.364, "holes": 1.107}, "r2scan_gap_at_one_k_point_ev": 2.354, "largest_force_left_ev_angstrom": 0.176, "structure_from_learned_potential": {"lattice_angstrom": [[9.567, 5.524, 0.0], [-9.567, 5.524, 0.0], [0.0, 0.0, 45.378]], "sites_fractional": [["Ga", 0.0018, 0.5019, 0.619], ["Ga", 0.1655, 0.8403, 0.6184], ["Ga", 0.9954, 0.0032, 0.615], ["Ga", 0.1652, 0.335, 0.6193], ["Ga", 0.3324, 0.6677, 0.6188], ["Ga", 0.3353, 0.1751, 0.6186], ["Ga", 0.504, 0.5052, 0.6185], ["Ga", 0.6642, 0.8346, 0.6175], ["Ga", 0.4997, 0.0038, 0.6184], ["Ga", 0.6658, 0.3344, 0.6198], ["Ga", 0.8363, 0.6745, 0.619], ["Ga", 0.831, 0.1694, 0.6139], ["N", 0.1668, 0.6727, 0.6049], ["N", 0.3337, 0.0065, 0.605], ["N", 0.1664, 0.1698, 0.6042], ["N", 0.3341, 0.5005, 0.6047], ["N", 0.4973, 0.8355, 0.6048], ["N", 0.5033, 0.3386, 0.6043], ["N", 0.6691, 0.671, 0.6036], ["N", 0.8282, 0.9997, 0.6018], ["N", 0.6629, 0.1699, 0.603], ["N", 0.8337, 0.5035, 0.6064], ["N", 0.9993, 0.837, 0.603], ["N", 0.0017, 0.3365, 0.6035], ["Ga", 0.1668, 0.6676, 0.5617], ["Ga", 0.3333, 0.001, 0.5616], ["Ga", 0.1672, 0.1678, 0.5611], ["Ga", 0.3336, 0.4998, 0.5616], ["Ga", 0.4997, 0.8336, 0.5614], ["Ga", 0.5009, 0.3343, 0.5614], ["Ga", 0.6673, 0.6672, 0.5611], ["Ga", 0.8323, 0.9992, 0.5599], ["Ga", 0.6653, 0.1671, 0.5606], ["Ga", 0.8331, 0.5002, 0.5622], ["Ga", 0.9997, 0.833, 0.5606], ["Ga", 0.0012, 0.3343, 0.5608], ["N", 0.0, 0.5, 0.547], ["N", 0.1667, 0.8333, 0.547], ["N", 0.0, 0.0, 0.547], ["N", 0.1667, 0.3333, 0.547], ["N", 0.3333, 0.6667, 0.547], ["N", 0.3333, 0.1667, 0.547], ["N", 0.5, 0.5, 0.547], ["N", 0.6667, 0.8333, 0.547], ["N", 0.5, 0.0, 0.547], ["N", 0.6667, 0.3333, 0.547], ["N", 0.8333, 0.6667, 0.547], ["N", 0.8333, 0.1667, 0.547], ["Ga", 0.0, 0.5, 0.5038], ["Ga", 0.1667, 0.8333, 0.5038], ["Ga", 0.0, 0.0, 0.5038], ["Ga", 0.1667, 0.3333, 0.5038], ["Ga", 0.3333, 0.6667, 0.5038], ["Ga", 0.3333, 0.1667, 0.5038], ["Ga", 0.5, 0.5, 0.5038], ["Ga", 0.6667, 0.8333, 0.5038], ["Ga", 0.5, 0.0, 0.5038], ["Ga", 0.6667, 0.3333, 0.5038], ["Ga", 0.8333, 0.6667, 0.5038], ["Ga", 0.8333, 0.1667, 0.5038], ["N", 0.1667, 0.6667, 0.4897], ["N", 0.3333, 1.0, 0.4897], ["N", 0.1667, 0.1667, 0.4897], ["N", 0.3333, 0.5, 0.4897], ["N", 0.5, 0.8333, 0.4897], ["N", 0.5, 0.3333, 0.4897], ["N", 0.6667, 0.6667, 0.4897], ["N", 0.8333, 1.0, 0.4897], ["N", 0.6667, 0.1667, 0.4897], ["N", 0.8333, 0.5, 0.4897], ["N", 0.0, 0.8333, 0.4897], ["N", 1.0, 0.3333, 0.4897], ["Ga", 0.1667, 0.6667, 0.4466], ["Ga", 0.3333, 1.0, 0.4466], ["Ga", 0.1667, 0.1667, 0.4466], ["Ga", 0.3333, 0.5, 0.4466], ["Ga", 0.5, 0.8333, 0.4466], ["Ga", 0.5, 0.3333, 0.4466], ["Ga", 0.6667, 0.6667, 0.4466], ["Ga", 0.8333, 1.0, 0.4466], ["Ga", 0.6667, 0.1667, 0.4466], ["Ga", 0.8333, 0.5, 0.4466], ["Ga", 0.0, 0.8333, 0.4466], ["Ga", 1.0, 0.3333, 0.4466], ["N", 0.0, 0.5, 0.4325], ["N", 0.1667, 0.8333, 0.4325], ["N", 0.0, 0.0, 0.4325], ["N", 0.1667, 0.3333, 0.4325], ["N", 0.3333, 0.6667, 0.4325], ["N", 0.3333, 0.1667, 0.4325], ["N", 0.5, 0.5, 0.4325], ["N", 0.6667, 0.8333, 0.4325], ["N", 0.5, 0.0, 0.4325], ["N", 0.6667, 0.3333, 0.4325], ["N", 0.8333, 0.6667, 0.4325], ["N", 0.8333, 0.1667, 0.4325], ["Ga", 0.0, 0.5, 0.3894], ["Ga", 0.1667, 0.8333, 0.3894], ["Ga", 0.0, 0.0, 0.3894], ["Ga", 0.1667, 0.3333, 0.3894], ["Ga", 0.3333, 0.6667, 0.3894], ["Ga", 0.3333, 0.1667, 0.3894], ["Ga", 0.5, 0.5, 0.3894], ["Ga", 0.6667, 0.8333, 0.3894], ["Ga", 0.5, 0.0, 0.3894], ["Ga", 0.6667, 0.3333, 0.3894], ["Ga", 0.8333, 0.6667, 0.3894], ["Ga", 0.8333, 0.1667, 0.3894], ["N", 0.1667, 0.6667, 0.3753], ["N", 0.3333, 1.0, 0.3753], ["N", 0.1667, 0.1667, 0.3753], ["N", 0.3333, 0.5, 0.3753], ["N", 0.5, 0.8333, 0.3753], ["N", 0.5, 0.3333, 0.3753], ["N", 0.6667, 0.6667, 0.3753], ["N", 0.8333, 1.0, 0.3753], ["N", 0.6667, 0.1667, 0.3753], ["N", 0.8333, 0.5, 0.3753], ["N", 0.0, 0.8333, 0.3753], ["N", 1.0, 0.3333, 0.3753], ["H", 0.3333, 1.0, 0.3528], ["H", 0.1667, 0.1667, 0.3528], ["H", 0.3333, 0.5, 0.3528], ["H", 0.5, 0.8333, 0.3528], ["H", 0.6667, 0.6667, 0.3528], ["H", 0.6667, 0.1667, 0.3528], ["H", 0.8333, 0.5, 0.3528], ["H", 0.0, 0.8333, 0.3528], ["H", 1.0, 0.3333, 0.3528], ["Ga", 0.003, 0.5017, 0.0017], ["Ga", 0.1654, 0.8307, 0.0016], ["Ga", 0.0023, 0.9982, 0.0005], ["Ga", 0.1645, 0.3328, 0.9983], ["Ga", 0.3369, 0.6703, 0.0007], ["Ga", 0.3346, 0.1607, 0.0026], ["Ga", 0.4925, 0.4899, 0.9968], ["Ga", 0.6671, 0.8326, 0.0001], ["Ga", 0.5039, 0.0002, 0.0012], ["Ga", 0.6679, 0.3363, 0.0017], ["Ga", 0.8296, 0.6645, 0.0016], ["Ga", 0.8343, 0.1701, 0.0], ["N", 0.1688, 0.6656, 0.0155], ["N", 0.3343, 0.994, 0.0153], ["N", 0.1678, 0.1664, 0.0132], ["N", 0.3328, 0.499, 0.0125], ["N", 0.5035, 0.8333, 0.0149], ["N", 0.4981, 0.3327, 0.015], ["N", 0.6572, 0.6599, 0.0132], ["N", 0.8354, 0.0017, 0.0135], ["N", 0.6691, 0.1704, 0.0148], ["N", 0.8363, 0.5019, 0.0145], ["N", 0.9983, 0.8313, 0.015], ["N", 0.0002, 0.3331, 0.0143], ["Ga", 0.1673, 0.6665, 0.0578], ["Ga", 0.3336, 0.9987, 0.0579], ["Ga", 0.1667, 0.1671, 0.0569], ["Ga", 0.3339, 0.4998, 0.0562], ["Ga", 0.5005, 0.8331, 0.0575], ["Ga", 0.5, 0.3343, 0.0575], ["Ga", 0.664, 0.6651, 0.0567], ["Ga", 0.8335, 0.0003, 0.0569], ["Ga", 0.6673, 0.1672, 0.0575], ["Ga", 0.834, 0.5004, 0.0576], ["Ga", 0.9999, 0.8332, 0.0576], ["Ga", 0.0003, 0.3332, 0.0572], ["N", 0.0, 0.5, 0.0713], ["N", 0.1667, 0.8333, 0.0713], ["N", 0.0, 0.0, 0.0713], ["N", 0.1667, 0.3333, 0.0713], ["N", 0.3333, 0.6667, 0.0713], ["N", 0.3333, 0.1667, 0.0713], ["N", 0.5, 0.5, 0.0713], ["N", 0.6667, 0.8333, 0.0713], ["N", 0.5, 0.0, 0.0713], ["N", 0.6667, 0.3333, 0.0713], ["N", 0.8333, 0.6667, 0.0713], ["N", 0.8333, 0.1667, 0.0713], ["Ga", 0.0, 0.5, 0.1145], ["Ga", 0.1667, 0.8333, 0.1145], ["Ga", 0.0, 0.0, 0.1145], ["Ga", 0.1667, 0.3333, 0.1145], ["Ga", 0.3333, 0.6667, 0.1145], ["Ga", 0.3333, 0.1667, 0.1145], ["Ga", 0.5, 0.5, 0.1145], ["Ga", 0.6667, 0.8333, 0.1145], ["Ga", 0.5, 0.0, 0.1145], ["Ga", 0.6667, 0.3333, 0.1145], ["Ga", 0.8333, 0.6667, 0.1145], ["Ga", 0.8333, 0.1667, 0.1145], ["N", 0.1667, 0.6667, 0.1286], ["N", 0.3333, 1.0, 0.1286], ["N", 0.1667, 0.1667, 0.1286], ["N", 0.3333, 0.5, 0.1286], ["N", 0.5, 0.8333, 0.1286], ["N", 0.5, 0.3333, 0.1286], ["N", 0.6667, 0.6667, 0.1286], ["N", 0.8333, 1.0, 0.1286], ["N", 0.6667, 0.1667, 0.1286], ["N", 0.8333, 0.5, 0.1286], ["N", 0.0, 0.8333, 0.1286], ["N", 1.0, 0.3333, 0.1286], ["Ga", 0.1667, 0.6667, 0.1717], ["Ga", 0.3333, 1.0, 0.1717], ["Ga", 0.1667, 0.1667, 0.1717], ["Ga", 0.3333, 0.5, 0.1717], ["Ga", 0.5, 0.8333, 0.1717], ["Ga", 0.5, 0.3333, 0.1717], ["Ga", 0.6667, 0.6667, 0.1717], ["Ga", 0.8333, 1.0, 0.1717], ["Ga", 0.6667, 0.1667, 0.1717], ["Ga", 0.8333, 0.5, 0.1717], ["Ga", 0.0, 0.8333, 0.1717], ["Ga", 1.0, 0.3333, 0.1717], ["N", 0.0, 0.5, 0.1858], ["N", 0.1667, 0.8333, 0.1858], ["N", 0.0, 0.0, 0.1858], ["N", 0.1667, 0.3333, 0.1858], ["N", 0.3333, 0.6667, 0.1858], ["N", 0.3333, 0.1667, 0.1858], ["N", 0.5, 0.5, 0.1858], ["N", 0.6667, 0.8333, 0.1858], ["N", 0.5, 0.0, 0.1858], ["N", 0.6667, 0.3333, 0.1858], ["N", 0.8333, 0.6667, 0.1858], ["N", 0.8333, 0.1667, 0.1858], ["Ga", 0.0, 0.5, 0.2289], ["Ga", 0.1667, 0.8333, 0.2289], ["Ga", 0.0, 0.0, 0.2289], ["Ga", 0.1667, 0.3333, 0.2289], ["Ga", 0.3333, 0.6667, 0.2289], ["Ga", 0.3333, 0.1667, 0.2289], ["Ga", 0.5, 0.5, 0.2289], ["Ga", 0.6667, 0.8333, 0.2289], ["Ga", 0.5, 0.0, 0.2289], ["Ga", 0.6667, 0.3333, 0.2289], ["Ga", 0.8333, 0.6667, 0.2289], ["Ga", 0.8333, 0.1667, 0.2289], ["N", 0.1667, 0.6667, 0.243], ["N", 0.3333, 1.0, 0.243], ["N", 0.1667, 0.1667, 0.243], ["N", 0.3333, 0.5, 0.243], ["N", 0.5, 0.8333, 0.243], ["N", 0.5, 0.3333, 0.243], ["N", 0.6667, 0.6667, 0.243], ["N", 0.8333, 1.0, 0.243], ["N", 0.6667, 0.1667, 0.243], ["N", 0.8333, 0.5, 0.243], ["N", 0.0, 0.8333, 0.243], ["N", 1.0, 0.3333, 0.243], ["H", 0.3333, 1.0, 0.2655], ["H", 0.1667, 0.1667, 0.2655], ["H", 0.3333, 0.5, 0.2655], ["H", 0.5, 0.8333, 0.2655], ["H", 0.6667, 0.6667, 0.2655], ["H", 0.6667, 0.1667, 0.2655], ["H", 0.8333, 0.5, 0.2655], ["H", 0.0, 0.8333, 0.2655], ["H", 1.0, 0.3333, 0.2655], ["O", 0.1772, 0.6172, 0.7622], ["O", 0.066, 0.0345, 0.8878], ["Ta", 0.7446, 0.8255, 0.8263], ["Ta", 0.2598, 0.2665, 0.6882], ["O", 0.8491, 0.7535, 0.8114], ["Ta", 0.181, 0.6716, 0.9403], ["O", 0.3349, 0.2429, 0.9097], ["O", 0.5641, 0.006, 0.9633], ["O", 0.7624, 0.2133, 0.8088], ["O", 0.9567, 0.1496, 0.7039], ["O", 0.465, 0.09, 0.8045], ["Ta", 0.0215, 0.8908, 0.6831], ["O", 0.5478, 0.9681, 0.8464], ["O", 0.6544, 0.3061, 0.6603], ["O", 0.7012, 0.0748, 0.7041], ["O", 0.6266, 0.239, 0.8562], ["O", 0.1471, 0.0799, 0.6987], ["O", 0.0271, 0.4119, 0.7165], ["O", 0.8163, 0.1709, 0.9032], ["Ta", 0.4384, 0.5036, 0.7375], ["O", 0.3818, 0.7704, 0.8022], ["O", 0.5306, 0.4064, 0.8296], ["O", 0.342, 0.6991, 0.9602], ["O", 0.5868, 0.6762, 0.8409], ["O", 0.3107, 0.5282, 0.8321], ["Ta", 0.8144, 0.0111, 0.6787], ["O", 0.9283, 0.475, 0.9036], ["Ta", 0.1188, 0.9929, 0.7962], ["Ta", 0.9676, 0.6463, 0.8843], ["Zr", 0.9796, 0.3512, 0.9271], ["O", 0.1542, 0.8015, 0.9619], ["O", 0.0823, 0.5848, 0.8156], ["O", 0.6989, 0.9363, 0.8015], ["Ta", 0.92, 0.1941, 0.8036], ["O", 0.4637, 0.1274, 0.7153], ["O", 0.7155, 0.5458, 0.7085], ["O", 0.5855, 0.284, 0.7666], ["Ta", 0.5281, 0.951, 0.8043], ["Ta", 0.7321, 0.4632, 0.7457], ["O", 0.8412, 0.5319, 0.851], ["O", 0.2669, 0.1072, 0.7722], ["O", 0.3481, 0.0293, 0.8775], ["Zr", 0.2883, 0.4028, 0.9234], ["O", 0.5532, 0.5406, 0.6579], ["Ta", 0.5946, 0.1561, 0.686], ["Ta", 0.1719, 0.5254, 0.684], ["O", 0.9244, 0.5823, 0.7465], ["O", 0.5459, 0.0059, 0.7626], ["Ta", 0.4915, 0.2748, 0.9398], ["O", 0.3168, 0.6394, 0.6584], ["Ta", 0.6806, 0.6661, 0.685], ["O", 0.801, 0.6773, 0.9621], ["O", 0.1425, 0.8741, 0.6574], ["O", 0.0241, 0.4867, 0.6584], ["Ta", 0.4349, 0.4836, 0.8501], ["Ta", 0.8763, 0.2434, 0.7244], ["Ta", 0.4333, 0.0885, 0.7573], ["O", 0.7422, 0.3148, 0.7211], ["Zr", 0.6342, 0.3092, 0.8143], ["O", 0.8545, 0.718, 0.6596], ["Ta", 0.2437, 0.1238, 0.873], ["O", 0.8427, 0.1852, 0.9583], ["O", 0.563, 0.9564, 0.9056], ["O", 0.0022, 0.9678, 0.9596], ["O", 0.791, 0.4874, 0.7932], ["O", 0.8298, 0.8596, 0.701], ["O", 0.345, 0.5183, 0.7701], ["O", 0.6707, 0.8349, 0.6589], ["O", 0.0256, 0.512, 0.9603], ["O", 0.1932, 0.0384, 0.8331], ["O", 0.0505, 0.7623, 0.8505], ["Ta", 0.9295, 0.1029, 0.8829], ["O", 0.8032, 0.1391, 0.6532], ["O", 0.4378, 0.5123, 0.8908], ["O", 0.701, 0.8589, 0.9587], ["O", 0.5462, 0.6617, 0.7137], ["O", 0.3966, 0.327, 0.7199], ["O", 0.495, 0.0163, 0.6592], ["O", 0.8907, 0.7382, 0.9057], ["O", 0.0739, 0.8068, 0.7869], ["O", 0.6557, 0.3597, 0.9621], ["O", 0.2758, 0.449, 0.7074], ["O", 0.9667, 0.009, 0.6554], ["O", 0.1863, 0.6815, 0.7053], ["Ta", 0.8588, 0.8315, 0.9383], ["Ta", 0.2291, 0.5635, 0.7975], ["O", 0.0812, 0.3611, 0.798], ["O", 0.1501, 0.3334, 0.9583], ["O", 0.0347, 0.8129, 0.7176], ["O", 0.9818, 0.0478, 0.7974], ["Ta", 0.5358, 0.0784, 0.8782], ["Ta", 0.6936, 0.016, 0.9362], ["Ta", 0.9456, 0.6393, 0.8172], ["O", 0.1496, 0.7339, 0.9032], ["O", 0.1678, 0.3365, 0.6607], ["O", 0.5626, 0.1979, 0.9133], ["O", 0.2797, 0.2893, 0.8555], ["O", 0.3689, 0.1358, 0.9637], ["Ta", 0.1252, 0.7271, 0.7399], ["O", 0.9467, 0.1873, 0.8464], ["O", 0.1884, 0.5164, 0.9175], ["O", 0.8138, 0.9508, 0.9132], ["O", 0.5988, 0.5227, 0.7575], ["O", 0.2827, 0.9022, 0.748], ["O", 0.3496, 0.2335, 0.6579], ["O", 0.0805, 0.2627, 0.9032], ["O", 0.8328, 0.9281, 0.8584], ["O", 0.4461, 0.4299, 0.9551], ["O", 0.8812, 0.1816, 0.7612]]}, "structure_after_r2scan": {"lattice_angstrom": [[9.567, 5.524, 0.0], [-9.567, 5.524, 0.0], [0.0, 0.0, 45.378]], "sites_fractional": [["Ga", 0.0036, 0.5023, 0.6183], ["Ga", 0.1667, 0.84, 0.6183], ["Ga", 0.9967, 0.0028, 0.6154], ["Ga", 0.1669, 0.3348, 0.6193], ["Ga", 0.3339, 0.6678, 0.6185], ["Ga", 0.3372, 0.1747, 0.6185], ["Ga", 0.505, 0.5048, 0.6184], ["Ga", 0.6654, 0.8339, 0.6175], ["Ga", 0.5006, 0.0034, 0.6184], ["Ga", 0.6674, 0.3339, 0.6199], ["Ga", 0.8381, 0.6739, 0.6188], ["Ga", 0.8342, 0.1695, 0.6141], ["N", 0.1687, 0.6734, 0.6046], ["N", 0.3349, 0.0062, 0.6048], ["N", 0.1679, 0.1695, 0.6044], ["N", 0.3354, 0.5004, 0.6046], ["N", 0.4993, 0.8358, 0.6047], ["N", 0.5048, 0.3384, 0.6043], ["N", 0.6707, 0.6708, 0.6037], ["N", 0.8297, 0.9991, 0.6019], ["N", 0.6655, 0.1695, 0.6034], ["N", 0.8348, 0.503, 0.6061], ["N", 0.0008, 0.8374, 0.603], ["N", 0.0039, 0.3366, 0.6033], ["Ga", 0.1671, 0.6679, 0.5615], ["Ga", 0.3334, 0.0009, 0.5616], ["Ga", 0.1674, 0.1677, 0.5612], ["Ga", 0.3337, 0.4997, 0.5616], ["Ga", 0.4999, 0.8338, 0.5614], ["Ga", 0.5012, 0.3343, 0.5615], ["Ga", 0.6675, 0.6672, 0.5611], ["Ga", 0.8324, 0.999, 0.56], ["Ga", 0.6656, 0.1672, 0.5609], ["Ga", 0.8332, 0.5002, 0.5621], ["Ga", 0.9998, 0.8332, 0.5607], ["Ga", 0.0016, 0.3343, 0.5607], ["N", 0.0, 0.5, 0.547], ["N", 0.1667, 0.8333, 0.547], ["N", 0.0, 0.0, 0.547], ["N", 0.1667, 0.3333, 0.547], ["N", 0.3333, 0.6667, 0.547], ["N", 0.3333, 0.1667, 0.547], ["N", 0.5, 0.5, 0.547], ["N", 0.6667, 0.8333, 0.547], ["N", 0.5, 0.0, 0.547], ["N", 0.6667, 0.3333, 0.547], ["N", 0.8333, 0.6667, 0.547], ["N", 0.8333, 0.1667, 0.547], ["Ga", 0.0, 0.5, 0.5038], ["Ga", 0.1667, 0.8333, 0.5038], ["Ga", 0.0, 0.0, 0.5038], ["Ga", 0.1667, 0.3333, 0.5038], ["Ga", 0.3333, 0.6667, 0.5038], ["Ga", 0.3333, 0.1667, 0.5038], ["Ga", 0.5, 0.5, 0.5038], ["Ga", 0.6667, 0.8333, 0.5038], ["Ga", 0.5, 0.0, 0.5038], ["Ga", 0.6667, 0.3333, 0.5038], ["Ga", 0.8333, 0.6667, 0.5038], ["Ga", 0.8333, 0.1667, 0.5038], ["N", 0.1667, 0.6667, 0.4897], ["N", 0.3333, 1.0, 0.4897], ["N", 0.1667, 0.1667, 0.4897], ["N", 0.3333, 0.5, 0.4897], ["N", 0.5, 0.8333, 0.4897], ["N", 0.5, 0.3333, 0.4897], ["N", 0.6667, 0.6667, 0.4897], ["N", 0.8333, 1.0, 0.4897], ["N", 0.6667, 0.1667, 0.4897], ["N", 0.8333, 0.5, 0.4897], ["N", 0.0, 0.8333, 0.4897], ["N", 1.0, 0.3333, 0.4897], ["Ga", 0.1667, 0.6667, 0.4466], ["Ga", 0.3333, 1.0, 0.4466], ["Ga", 0.1667, 0.1667, 0.4466], ["Ga", 0.3333, 0.5, 0.4466], ["Ga", 0.5, 0.8333, 0.4466], ["Ga", 0.5, 0.3333, 0.4466], ["Ga", 0.6667, 0.6667, 0.4466], ["Ga", 0.8333, 1.0, 0.4466], ["Ga", 0.6667, 0.1667, 0.4466], ["Ga", 0.8333, 0.5, 0.4466], ["Ga", 0.0, 0.8333, 0.4466], ["Ga", 1.0, 0.3333, 0.4466], ["N", 0.0, 0.5, 0.4325], ["N", 0.1667, 0.8333, 0.4325], ["N", 0.0, 0.0, 0.4325], ["N", 0.1667, 0.3333, 0.4325], ["N", 0.3333, 0.6667, 0.4325], ["N", 0.3333, 0.1667, 0.4325], ["N", 0.5, 0.5, 0.4325], ["N", 0.6667, 0.8333, 0.4325], ["N", 0.5, 0.0, 0.4325], ["N", 0.6667, 0.3333, 0.4325], ["N", 0.8333, 0.6667, 0.4325], ["N", 0.8333, 0.1667, 0.4325], ["Ga", 0.0, 0.5, 0.3894], ["Ga", 0.1667, 0.8333, 0.3894], ["Ga", 0.0, 0.0, 0.3894], ["Ga", 0.1667, 0.3333, 0.3894], ["Ga", 0.3333, 0.6667, 0.3894], ["Ga", 0.3333, 0.1667, 0.3894], ["Ga", 0.5, 0.5, 0.3894], ["Ga", 0.6667, 0.8333, 0.3894], ["Ga", 0.5, 0.0, 0.3894], ["Ga", 0.6667, 0.3333, 0.3894], ["Ga", 0.8333, 0.6667, 0.3894], ["Ga", 0.8333, 0.1667, 0.3894], ["N", 0.1667, 0.6667, 0.3753], ["N", 0.3333, 1.0, 0.3753], ["N", 0.1667, 0.1667, 0.3753], ["N", 0.3333, 0.5, 0.3753], ["N", 0.5, 0.8333, 0.3753], ["N", 0.5, 0.3333, 0.3753], ["N", 0.6667, 0.6667, 0.3753], ["N", 0.8333, 1.0, 0.3753], ["N", 0.6667, 0.1667, 0.3753], ["N", 0.8333, 0.5, 0.3753], ["N", 0.0, 0.8333, 0.3753], ["N", 1.0, 0.3333, 0.3753], ["H", 0.3333, 1.0, 0.3528], ["H", 0.1667, 0.1667, 0.3528], ["H", 0.3333, 0.5, 0.3528], ["H", 0.5, 0.8333, 0.3528], ["H", 0.6667, 0.6667, 0.3528], ["H", 0.6667, 0.1667, 0.3528], ["H", 0.8333, 0.5, 0.3528], ["H", 0.0, 0.8333, 0.3528], ["H", 1.0, 0.3333, 0.3528], ["Ga", 0.0017, 0.4991, 0.0018], ["Ga", 0.1636, 0.8278, 0.0012], ["Ga", 0.0011, 0.9961, 0.0002], ["Ga", 0.1628, 0.3305, 0.9983], ["Ga", 0.3354, 0.6685, 0.0004], ["Ga", 0.3332, 0.1582, 0.0026], ["Ga", 0.4906, 0.4871, 0.9966], ["Ga", 0.6657, 0.8301, 1.0], ["Ga", 0.5025, 0.998, 0.0009], ["Ga", 0.6661, 0.3338, 0.0012], ["Ga", 0.8283, 0.6631, 0.0013], ["Ga", 0.8326, 0.1672, 0.0001], ["N", 0.1677, 0.6634, 0.0156], ["N", 0.333, 0.9913, 0.0152], ["N", 0.1667, 0.1643, 0.0132], ["N", 0.3316, 0.4971, 0.0124], ["N", 0.5024, 0.8313, 0.0148], ["N", 0.4969, 0.3305, 0.0148], ["N", 0.6561, 0.6579, 0.0132], ["N", 0.8343, 0.9992, 0.0135], ["N", 0.6677, 0.1683, 0.0147], ["N", 0.8344, 0.4999, 0.0142], ["N", 0.9973, 0.8295, 0.0149], ["N", 0.9986, 0.3305, 0.0145], ["Ga", 0.1672, 0.6664, 0.0578], ["Ga", 0.3335, 0.9983, 0.0578], ["Ga", 0.1663, 0.1667, 0.0568], ["Ga", 0.3337, 0.4996, 0.0562], ["Ga", 0.5003, 0.8329, 0.0574], ["Ga", 0.4999, 0.3342, 0.0574], ["Ga", 0.6639, 0.6649, 0.0566], ["Ga", 0.8334, 0.0, 0.0568], ["Ga", 0.667, 0.1671, 0.0574], ["Ga", 0.8337, 0.5002, 0.0574], ["Ga", 0.9998, 0.833, 0.0575], ["Ga", 0.0, 0.3328, 0.0572], ["N", 0.0, 0.5, 0.0713], ["N", 0.1667, 0.8333, 0.0713], ["N", 0.0, 0.0, 0.0713], ["N", 0.1667, 0.3333, 0.0713], ["N", 0.3333, 0.6667, 0.0713], ["N", 0.3333, 0.1667, 0.0713], ["N", 0.5, 0.5, 0.0713], ["N", 0.6667, 0.8333, 0.0713], ["N", 0.5, 0.0, 0.0713], ["N", 0.6667, 0.3333, 0.0713], ["N", 0.8333, 0.6667, 0.0713], ["N", 0.8333, 0.1667, 0.0713], ["Ga", 0.0, 0.5, 0.1145], ["Ga", 0.1667, 0.8333, 0.1145], ["Ga", 0.0, 0.0, 0.1145], ["Ga", 0.1667, 0.3333, 0.1145], ["Ga", 0.3333, 0.6667, 0.1145], ["Ga", 0.3333, 0.1667, 0.1145], ["Ga", 0.5, 0.5, 0.1145], ["Ga", 0.6667, 0.8333, 0.1145], ["Ga", 0.5, 0.0, 0.1145], ["Ga", 0.6667, 0.3333, 0.1145], ["Ga", 0.8333, 0.6667, 0.1145], ["Ga", 0.8333, 0.1667, 0.1145], ["N", 0.1667, 0.6667, 0.1286], ["N", 0.3333, 1.0, 0.1286], ["N", 0.1667, 0.1667, 0.1286], ["N", 0.3333, 0.5, 0.1286], ["N", 0.5, 0.8333, 0.1286], ["N", 0.5, 0.3333, 0.1286], ["N", 0.6667, 0.6667, 0.1286], ["N", 0.8333, 1.0, 0.1286], ["N", 0.6667, 0.1667, 0.1286], ["N", 0.8333, 0.5, 0.1286], ["N", 0.0, 0.8333, 0.1286], ["N", 1.0, 0.3333, 0.1286], ["Ga", 0.1667, 0.6667, 0.1717], ["Ga", 0.3333, 1.0, 0.1717], ["Ga", 0.1667, 0.1667, 0.1717], ["Ga", 0.3333, 0.5, 0.1717], ["Ga", 0.5, 0.8333, 0.1717], ["Ga", 0.5, 0.3333, 0.1717], ["Ga", 0.6667, 0.6667, 0.1717], ["Ga", 0.8333, 1.0, 0.1717], ["Ga", 0.6667, 0.1667, 0.1717], ["Ga", 0.8333, 0.5, 0.1717], ["Ga", 0.0, 0.8333, 0.1717], ["Ga", 1.0, 0.3333, 0.1717], ["N", 0.0, 0.5, 0.1858], ["N", 0.1667, 0.8333, 0.1858], ["N", 0.0, 0.0, 0.1858], ["N", 0.1667, 0.3333, 0.1858], ["N", 0.3333, 0.6667, 0.1858], ["N", 0.3333, 0.1667, 0.1858], ["N", 0.5, 0.5, 0.1858], ["N", 0.6667, 0.8333, 0.1858], ["N", 0.5, 0.0, 0.1858], ["N", 0.6667, 0.3333, 0.1858], ["N", 0.8333, 0.6667, 0.1858], ["N", 0.8333, 0.1667, 0.1858], ["Ga", 0.0, 0.5, 0.2289], ["Ga", 0.1667, 0.8333, 0.2289], ["Ga", 0.0, 0.0, 0.2289], ["Ga", 0.1667, 0.3333, 0.2289], ["Ga", 0.3333, 0.6667, 0.2289], ["Ga", 0.3333, 0.1667, 0.2289], ["Ga", 0.5, 0.5, 0.2289], ["Ga", 0.6667, 0.8333, 0.2289], ["Ga", 0.5, 0.0, 0.2289], ["Ga", 0.6667, 0.3333, 0.2289], ["Ga", 0.8333, 0.6667, 0.2289], ["Ga", 0.8333, 0.1667, 0.2289], ["N", 0.1667, 0.6667, 0.243], ["N", 0.3333, 1.0, 0.243], ["N", 0.1667, 0.1667, 0.243], ["N", 0.3333, 0.5, 0.243], ["N", 0.5, 0.8333, 0.243], ["N", 0.5, 0.3333, 0.243], ["N", 0.6667, 0.6667, 0.243], ["N", 0.8333, 1.0, 0.243], ["N", 0.6667, 0.1667, 0.243], ["N", 0.8333, 0.5, 0.243], ["N", 0.0, 0.8333, 0.243], ["N", 1.0, 0.3333, 0.243], ["H", 0.3333, 1.0, 0.2655], ["H", 0.1667, 0.1667, 0.2655], ["H", 0.3333, 0.5, 0.2655], ["H", 0.5, 0.8333, 0.2655], ["H", 0.6667, 0.6667, 0.2655], ["H", 0.6667, 0.1667, 0.2655], ["H", 0.8333, 0.5, 0.2655], ["H", 0.0, 0.8333, 0.2655], ["H", 1.0, 0.3333, 0.2655], ["O", 0.1634, 0.5975, 0.7623], ["O", 0.0543, 0.0257, 0.8862], ["Ta", 0.7459, 0.8168, 0.8259], ["Ta", 0.2679, 0.2684, 0.6881], ["O", 0.8843, 0.78, 0.8124], ["Ta", 0.1772, 0.6648, 0.9401], ["O", 0.3235, 0.2305, 0.9095], ["O", 0.5588, 0.0015, 0.9629], ["O", 0.748, 0.1793, 0.8097], ["O", 0.9405, 0.1255, 0.7083], ["O", 0.4609, 0.0841, 0.8045], ["Ta", 0.0252, 0.8908, 0.6835], ["O", 0.5386, 0.9555, 0.8461], ["O", 0.6562, 0.306, 0.6604], ["O", 0.696, 0.075, 0.7023], ["O", 0.6328, 0.2313, 0.8565], ["O", 0.1495, 0.0827, 0.6982], ["O", 0.023, 0.3993, 0.7126], ["O", 0.8116, 0.1677, 0.9034], ["Ta", 0.4439, 0.5065, 0.737], ["O", 0.3732, 0.767, 0.8013], ["O", 0.5257, 0.3855, 0.8295], ["O", 0.3391, 0.6945, 0.96], ["O", 0.6091, 0.6556, 0.8421], ["O", 0.3282, 0.5303, 0.8307], ["Ta", 0.8121, 0.0064, 0.6789], ["O", 0.9311, 0.4747, 0.9048], ["Ta", 0.0954, 0.9686, 0.7963], ["Ta", 0.9684, 0.6431, 0.8846], ["Zr", 0.9762, 0.3442, 0.928], ["O", 0.148, 0.7931, 0.9618], ["O", 0.0821, 0.5723, 0.817], ["O", 0.6731, 0.8932, 0.7993], ["Ta", 0.9267, 0.194, 0.8039], ["O", 0.455, 0.1223, 0.7162], ["O", 0.7098, 0.5375, 0.7083], ["O", 0.5824, 0.279, 0.7669], ["Ta", 0.5277, 0.9447, 0.8039], ["Ta", 0.7285, 0.4584, 0.7457], ["O", 0.8414, 0.5311, 0.8518], ["O", 0.2477, 0.0806, 0.7728], ["O", 0.3446, 0.0264, 0.8747], ["Zr", 0.2833, 0.3951, 0.9232], ["O", 0.5508, 0.5367, 0.658], ["Ta", 0.5871, 0.1564, 0.6866], ["Ta", 0.1764, 0.5261, 0.6831], ["O", 0.9197, 0.5762, 0.7451], ["O", 0.5463, 0.0053, 0.7626], ["Ta", 0.4835, 0.2662, 0.9395], ["O", 0.3231, 0.6422, 0.6581], ["Ta", 0.6831, 0.6618, 0.6845], ["O", 0.7993, 0.6746, 0.9618], ["O", 0.1439, 0.8723, 0.6574], ["O", 0.0312, 0.4926, 0.6574], ["Ta", 0.4382, 0.4729, 0.8497], ["Ta", 0.8711, 0.24, 0.7239], ["Ta", 0.4266, 0.081, 0.7583], ["O", 0.735, 0.3094, 0.7205], ["Zr", 0.6344, 0.2973, 0.814], ["O", 0.8559, 0.7133, 0.6595], ["Ta", 0.2348, 0.1148, 0.8721], ["O", 0.8383, 0.1789, 0.9585], ["O", 0.5605, 0.95, 0.9051], ["O", 0.0001, 0.9658, 0.9593], ["O", 0.7933, 0.4818, 0.7941], ["O", 0.8327, 0.8528, 0.7003], ["O", 0.3517, 0.5229, 0.7697], ["O", 0.6701, 0.8322, 0.659], ["O", 0.0231, 0.5051, 0.9608], ["O", 0.1717, 0.0218, 0.8325], ["O", 0.0597, 0.7543, 0.8509], ["Ta", 0.9245, 0.1016, 0.8825], ["O", 0.8227, 0.1434, 0.6535], ["O", 0.4338, 0.4985, 0.8903], ["O", 0.6973, 0.8539, 0.9585], ["O", 0.5544, 0.6654, 0.7139], ["O", 0.4012, 0.3278, 0.7207], ["O", 0.4954, 0.0176, 0.659], ["O", 0.8907, 0.7367, 0.9052], ["O", 0.076, 0.7883, 0.7857], ["O", 0.6487, 0.3488, 0.9616], ["O", 0.2836, 0.4527, 0.7071], ["O", 0.967, 0.0045, 0.6558], ["O", 0.1866, 0.6752, 0.706], ["Ta", 0.8572, 0.8291, 0.938], ["Ta", 0.2338, 0.5613, 0.7969], ["O", 0.0934, 0.3571, 0.7992], ["O", 0.1451, 0.3281, 0.9584], ["O", 0.0422, 0.8144, 0.7181], ["O", 0.9681, 0.0439, 0.7967], ["Ta", 0.5311, 0.07, 0.8774], ["Ta", 0.6886, 0.0101, 0.9361], ["Ta", 0.9529, 0.6329, 0.8176], ["O", 0.1525, 0.7326, 0.9034], ["O", 0.1725, 0.3358, 0.6608], ["O", 0.5497, 0.1853, 0.913], ["O", 0.2761, 0.2797, 0.8542], ["O", 0.361, 0.1289, 0.9636], ["Ta", 0.1243, 0.7209, 0.7407], ["O", 0.9549, 0.1967, 0.847], ["O", 0.1854, 0.5097, 0.9176], ["O", 0.8107, 0.947, 0.913], ["O", 0.6039, 0.525, 0.7582], ["O", 0.2866, 0.8913, 0.7483], ["O", 0.3548, 0.2291, 0.6581], ["O", 0.0757, 0.2559, 0.9041], ["O", 0.8118, 0.9344, 0.8569], ["O", 0.4412, 0.423, 0.955], ["O", 0.8865, 0.2088, 0.7625]]}, "definitions": "The barrier for holes is the channel's valence edge less the insulator's, and that for electrons is the insulator's conduction edge less the channel's. By our own rule, the glass's valence edge passes over one filled level for every 20 anions, which in oxides usually puts it 0.2 to 0.7 eV under the highest, and with nitrogen can put it further. Its conduction edge passes over up to as many empty levels that are spread over fewer than ten atoms.", "run_times": ["r²SCAN and HSE06 on the channel's crystal (4 atoms): 11 s on 16 vCPUs (Intel Xeon).", "melt, quench and vibrations of the glass with PET-MAD, 6 runs (100 atoms): 765 to 1,054 s each on 4 vCPUs (Intel Xeon).", "r²SCAN relaxation of the glass in the DFT code, 6 runs (100 atoms): 142 to 385 s each on 16 vCPUs (AMD EPYC, Intel Xeon).", "levels of the glass in the DFT code, once with HSE06 and twice with dielectric-dependent PBE0, 6 runs (100 atoms): 244 to 753 s each on 16 vCPUs (AMD EPYC, Intel Xeon).", "melt and quench of the insulator on the channel with PET-MAD, 10 runs (277 atoms): 1,345 to 6,900 s each on 16 vCPUs (AMD EPYC).", "r²SCAN relaxation of the stack in the DFT code, 10 runs (367 atoms): 355 to 1,098 s each on 16 vCPUs (AMD EPYC, Intel Xeon)."]}